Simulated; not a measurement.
{"step": "Cu(iPr-amd)* → Cu* + iPr-amd*", "covered_by": "Cu*, 40 in the cell, or 21.9 a nm²", "abbreviations": {"iPr-amd": "N,N'-diisopropylacetamidinate, C8H17N2"}, "face": "θ-CuAl₂(001)", "about": "Part of a network of reactions for the thermal atomic layer deposition of CuAl2 on itself. The slab was cut from the crystal at rev-vdW-DF2's lattice (a = 6.044, c = 4.870 Å), and is 7.1 Å thick, with its lowest 55% of atoms held and Al outermost. In rev-vdW-DF2 it had the lowest surface energy of 29 endings of 9 low-index faces that aren't polar, each in its smallest cell, at chemical potentials midway between those of the film's equilibria with its two neighbouring solids. In rev-vdW-DF2's tests of this slab with Cl, CO and an adatom, a finer k-mesh than the energies' moved an energy of adsorption by up to 0.07 eV (5.8%), a wider cell (where the site was the same) by 0.02 eV (1.8%), and more held layers by 0.10 eV (8.0%), where the percentages are of those energies' mean size. The film is taken to be this form of the crystal, though it may grow in another, or be amorphous.", "method": "Plane-wave PAW DFT in our DFT code. rev-vdW-DF2 made the structures and vibrations, from starts that learned potentials proposed, and r²SCAN+rVV10, optB88-vdW and RPBE are single points on those structures. optB88-vdW is close kin to rev-vdW-DF2, so their agreement shows little. RPBE has no dispersion, so it binds large fragments too weakly, to the slab and to each other. A star marks what is adsorbed. Energies are electronic, with no zero-point energy unless they say so. PET-MAD ran with D3 dispersion. The slab is Al80Cu30, with its lowest 60 atoms held, in a cell of 1.83 nm² by 27.5 Å, with a dipole correction. Its k-mesh is 2×2 shifted for structures and 3×3 for energies, which are extrapolated from a Gaussian smearing of 0.2 eV. Each energy had a search for lower electronic states. rev-vdW-DF2's also tested for a magnet, and the other methods have spin only where it found one. In a bond or a structure the slab's atoms are marked (s) and the layer's (l), and z is from the slab's highest atom under the layer alone. Atoms count as bonded within 1.22 times the sum of their covalent radii plus 0.1 Å, and hollows of different stacking aren't told apart. Wavenumbers are with the slab held still, so by the reduced mass the stretch of a bond to one of its atoms is too low, by up to about half where that atom is much the lighter. The layer is held still too, so the stretch of a heavy atom's bond to one of its light atoms can be several times too low. The layer serves as the surface. Its atoms stay near their places in the lowest arrangement found in which all touch the slab, and none of the slab's moves by over about 1.8 Å. Each energy is taken against that layer alone. Whatever the equation names is added to the whole layer. Whether such a layer would form, or last at a process's temperature, isn't tested here. Each reactant and product is at its lowest found, in a cell of its own with the whole layer. But Cu(iPr-amd)* was sought by landing the free molecule, so a lower form may lie behind a barrier. A path may pass through such a form, and the values still count from the given one.", "the_layer_alone_in_rev-vdW-DF2": {"copies_by_their_bonds": {"Cu to 1 Al": 15, "Cu to 4 Al": 12, "Cu to 6 Al and 2 Cu": 3, "Cu to 2 Al": 3, "Cu to 3 Al and 1 Cu": 2, "Cu to 3 Al": 2, "Cu to 7 Al and 2 Cu": 1, "Cu to 6 Al and 1 Cu": 1, "Cu to 6 Al": 1}, "contacts_of_bonding_length_between_copies": {"Cu–Cu": 100}, "it_rebuilds_the_face": "It moves atoms of the slab by up to about 1.6 Å."}, "search": "The learned potential PET-MAD began 32 scans, and refined the lowest. DFT tried 2 of its lowest paths, and a lower one may exist. Moves between sites are taken to be faster than the step.", "known_errors": ["Against 15 barriers of small molecules on Ru, Rh, Ir and NiAl, derived from measurements (three are those of functionals that match molecular beams, one of them RPBE), the mean absolute error was 0.41 eV (46% of the mean size) in rev-vdW-DF2, 0.50 (55%) in r²SCAN+rVV10, 0.35 (39%) in optB88-vdW and 0.16 (18%) in RPBE. On average rev-vdW-DF2 put the 7 from the gas 0.56 eV (77%) too low, the 5 splittings on the surface 0.29 eV (31%) too low and the 3 recombinations 0.28 eV (22%) too high. In rev-vdW-DF2, 29 differences between them of over 0.2 eV (0.87 on average) were 58% off, and 86% had the right sign. So rev-vdW-DF2 missed our pass mark (0.2 eV and 25%, with differences under 50% off and 85% right in sign). RPBE met it. Trends between faces are barely tested. No measured case had a halogen, a precursor or a large ligand, or was on Mo or a silicide.", "In all 26 whole reactions that were checked against tabulated enthalpies (of metal halides, carbonyls and RuO₄), all four methods put the way from the gaseous precursor to the film too far uphill, by a mean 1.6 to 1.9 eV a molecule (47% to 57% of the mean size). Their spread doesn't show this error, and how it's shared among the steps is unknown.", "That check is of clean faces. Among spectators only two values were checked, water's binding among O on Ru and CO's barrier to burning among O on Rh (with 0.44 of a layer, against the measured 0.5), and the mean absolute error was 0.18 eV (20% of the mean size) in rev-vdW-DF2, 0.33 (37%) in r²SCAN+rVV10, 0.18 (21%) in optB88-vdW and 0.27 (30%) in RPBE. These are too few for a pass.", "A lower arrangement may exist. A fragment that is no step's reactant has seldom had such a start.", "Of 161 random states and tops on covered faces, a search twice as long from another seed found one lower by over 0.1 eV for 29 (18%), by 1.12 eV at most, and only a higher one for 25. It found one for 1 of the 2 that had none.", "In 14 random cases with no spin in the narrower cells, VASP's r²SCAN+rVV10 gave the saddles' heights over their two ends within 0.008 eV of this program's on average (1.0% of their mean size), and 0.04 eV at worst."], "outcome": "The top is a saddle that was converged on DFT's forces, with a negative curvature along its mode. DFT relaxations from its two sides gave the structures before and after it. Those could stop at 0.05 eV/Å, so either may be a shelf and no true minimum.", "top_above_the_reactants_eV": {"covered": {"rev-vdW-DF2": 0.21, "r²SCAN+rVV10": 0.19, "optB88-vdW": 0.17, "RPBE": 0.27, "range": "0.10 eV, 48% of their mean size (0.04 eV without RPBE)"}, "clean": {"rev-vdW-DF2": 0.62, "r²SCAN+rVV10": 0.74, "optB88-vdW": 0.57, "RPBE": 0.77}}, "top_above_the_free_molecule_eV": {"covered": {"rev-vdW-DF2": -4.22, "r²SCAN+rVV10": -5.04, "optB88-vdW": -4.36, "RPBE": -2.2, "range": "2.84 eV, 72% of their mean size (0.82 eV without RPBE)", "signs": "agree"}, "clean": {"rev-vdW-DF2": -3.7, "r²SCAN+rVV10": -3.94, "optB88-vdW": -3.86, "RPBE": -2.1}}, "rise_of_the_top_from_the_clean_face_eV": {"rev-vdW-DF2": -0.52, "r²SCAN+rVV10": -1.1, "optB88-vdW": -0.5, "RPBE": -0.1, "range": "1.00 eV, 180% of their mean size (0.60 eV without RPBE)", "signs": "agree"}, "rates": {"about": "By transition-state theory, at kT/h over the highest in free energy of the top and the two sides, with no tunnelling, diffusion or count of equivalent paths. Where two fragments meet, a constant is per site, and is to be multiplied by both coverages. The adsorbate's atoms vibrate harmonically on a rigid slab, with imaginary modes and those under 50 cm⁻¹ raised to that, which understates the entropy of what is loosely bound. They leave out the layer's own vibrations and the entropy of its arrangements. The products apart have no energy here, so no rise to them is counted.", "°C": [200, 300, 400], "forward": {"rev-vdW-DF2_zero_point_change_to_the_top_eV": -0.02, "rev-vdW-DF2_prefactor_over_the_top_at_300_°C_per_s": "1.8e+12", "log10_rate_constant_per_s": {"rev-vdW-DF2": [10.3, 10.6, 10.9], "r²SCAN+rVV10": [10.4, 10.8, 11.0], "optB88-vdW": [10.7, 11.0, 11.2], "RPBE": [9.6, 10.1, 10.4], "range": [1.1, 0.9, 0.8], "range_without_RPBE": [0.4, 0.4, 0.3]}}, "from_the_gas": {"about": "Of an ideal gas that is trapped at every collision, and then either leaves or takes this step, on 15 sites a nm².", "collisions_per_site_and_s_at_10_Pa": [5600.0, 5100.0, 4700.0], "log10_chance_per_collision": {"rev-vdW-DF2": [0.0, 0.0, 0.0], "r²SCAN+rVV10": [0.0, 0.0, 0.0], "optB88-vdW": [0.0, 0.0, 0.0], "RPBE": [0.0, 0.0, 0.0], "range": [0.0, 0.0, 0.0], "range_without_RPBE": [0.0, 0.0, 0.0]}}}, "in_rev-vdW-DF2": {"apart": {"Cu(iPr-amd)*": "Cu to 6 Cu; N to 2 Cu"}, "along_the_path": {"before": {"eV_against_the_top_on_the_structures_mesh": -0.07, "parting_Cu1–N18_Å": 2.13, "bonded": "Cu to 6 Cu; N to 1 Cu (×2)"}, "top": {"eV_against_the_top_on_the_structures_mesh": 0.0, "parting_Cu1–N18_Å": 2.8, "bonded": "Cu to 5 Cu; N to 1 Cu (×2)"}, "after": {"eV_against_the_top_on_the_structures_mesh": -0.01, "parting_Cu1–N18_Å": 3.17, "bonded": "Cu to 5 Cu; N to 1 Cu (×2)"}}, "at_the_top": {"bonds_to_the_slab_Å": {"Cu1–Cu(l)": [2.4, 2.5, 2.5, 2.54, 2.71], "N7–Cu(l)": [1.96], "N18–Cu(l)": [1.98]}, "own_bonds_Å": {"C2–C6": 1.52, "C6–N7": 1.34, "N7–C8": 1.48, "C8–C10": 1.53, "C8–C14": 1.53, "C6–N18": 1.35, "N18–C19": 1.48, "C19–C21": 1.53, "C19–C25": 1.53}, "bader_charge_e": -0.43, "bader_charges_e": {"Cu1": 0.07, "C2": 0.01, "C6": 0.99, "N7": -1.1, "C8": 0.35, "C10": 0.01, "C14": 0.01, "N18": -1.1, "C19": 0.35, "C21": 0.01, "C25": 0.0}, "work_function_eV": {"the_layer_alone": 4.73, "with_it": 3.97}, "wavenumbers_cm-1": "28 32 57 69 82 94 103 118 136 141 143 160 172 196 216 225 243 252 260 296 334 376 408 442 452 476 528 566 632 808 812 869 895 900 913 917 920 999 1003 1023 1094 1109 1113 1124 1153 1160 1291 1295 1319 1327 1334 1335 1347 1348 1353 1366 1397 1402 1413 1413 1416 1423 1429 1433 1435 1461 1468 2811 2888 2891 2904 2937 2942 2954 2958 2966 2976 2980 3000 3001 3011 3012 3039 3067", "structure_Å": "Cu1 0.00 0.00 2.55; C2 1.92 -0.75 6.29; H3 1.89 -1.84 6.41; H4 2.59 -0.35 7.07; H5 0.91 -0.37 6.50; C6 2.37 -0.36 4.89; N7 3.14 -1.20 4.20; C8 3.86 -2.27 4.93; H9 3.85 -2.02 6.00; C10 3.21 -3.65 4.77; H11 3.72 -4.40 5.40; H12 2.14 -3.64 5.03; H13 3.30 -3.98 3.72; C14 5.33 -2.30 4.51; H15 5.79 -1.31 4.61; H16 5.89 -3.02 5.13; H17 5.43 -2.63 3.46; N18 1.97 0.81 4.36; C19 1.29 1.78 5.26; H20 1.59 1.55 6.30; C21 1.77 3.20 4.99; H22 1.47 3.55 3.99; H23 1.33 3.89 5.73; H24 2.87 3.27 5.06; C25 -0.23 1.70 5.18; H26 -0.56 2.04 4.18; H27 -0.61 0.67 5.33; H28 -0.71 2.35 5.92; Cu(l) 1.18 -2.41 2.16; Cu(l) 1.34 -0.38 0.59; Cu(l) -1.02 -1.87 1.23; Cu(l) 0.53 2.10 1.20; Cu(l) -1.64 0.63 0.76; Cu(l) 3.39 -1.04 2.26; Cu(l) 2.57 1.36 2.55"}}, "notes": ["The equation's Cu* is a further atom on the whole layer, which is often bound more weakly than the layer's own, and its coverage isn't the layer's."], "doubts": ["Some of these results are doubtful; see the notes after them."], "notes_on_the_results": {"doubts": ["Cu(iPr-amd)* moves distant atoms of the slab or the layer by up to 0.96 Å, so its energy may include a change of the face itself.", "On a rigid slab the saddle has no imaginary mode, so its lowest one is left out of the rates.", "The top moves distant atoms of the slab or the layer by up to 1.11 Å, so its energy may include a change of the face itself.", "The top is taken against the reactant's rearranged layer too.", "The layer itself may not last. In rev-vdW-DF2 a structure of it in which one of the slab's atoms left its site lay 0.98 eV lower, and was set aside."]}, "run_times": ["a search for a fragment's layers with the learned potential PET-MAD (153 atoms): 6,309 s on 16 vCPUs (AMD EPYC).", "anneals by molecular dynamics, and relaxations with a learned potential, and not DFT (150 atoms): 49 s on one shared H100.", "relaxations with a learned potential, and not DFT (150 atoms): 2 s on one shared H100.", "rev-vdW-DF2 relaxation of a slab in our DFT code, 5 runs (150 atoms): 393 to 1,062 s each on 16 vCPUs (AMD EPYC, Intel Xeon).", "a run of our DFT code that needed more memory, 4 runs (150 to 178 atoms): 396 to 721 s each on 16 vCPUs (AMD EPYC, Intel Xeon).", "rev-vdW-DF2 single point on a slab in our DFT code, with a search for lower electronic states, 4 runs (150 to 178 atoms): 396 to 581 s each on 32 vCPUs (AMD EPYC, Intel Xeon).", "a search for a fragment's poses with the learned potential PET-MAD (178 atoms): 4,313 s on 16 vCPUs (Intel Xeon).", "a search for a step's saddles with the learned potential PET-MAD, 2 runs (178 atoms): 3,607 to 3,936 s each on 16 vCPUs (AMD EPYC).", "rev-vdW-DF2 search for a saddle and its ends in our DFT code, with the learned potential PET-MAD choosing the steps (178 atoms): 1,870 s on 16 vCPUs (Intel Xeon).", "r²SCAN+rVV10 single point on a slab in our DFT code, with a search for lower electronic states, 3 runs (150 to 178 atoms): 378 to 415 s each on 16 vCPUs (AMD EPYC, Intel Xeon).", "optB88-vdW single point on a slab in our DFT code, with a search for lower electronic states, 3 runs (150 to 178 atoms): 139 to 177 s each on 16 vCPUs (AMD EPYC, Intel Xeon).", "RPBE single point on a slab in our DFT code, with a search for lower electronic states, 3 runs (150 to 178 atoms): 112 to 717 s each on 16 vCPUs (AMD EPYC, Intel Xeon).", "rev-vdW-DF2 single point on a slab in our DFT code, with a search for lower electronic states, 2 runs (150 atoms): 130 to 170 s each on 16 vCPUs (Intel Xeon).", "rev-vdW-DF2 force constants of an adsorbate by finite differences in our DFT code, 5 runs (178 atoms): 1,464 to 5,588 s each on 16 vCPUs (AMD EPYC, Intel Xeon)."]}